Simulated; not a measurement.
{"formula": "MgFeRhO4", "space_group": "P4_122", "property": "relaxed structure and formation energy", "method": {"name": "r²SCAN+U (U = 2.5 eV on Fe)", "program": "dft", "known_error": "On oxides and halides with a U in our tests, it missed measured formation enthalpies by 0.03 eV per atom and volumes by 1% on average. Its competing phases and elements may have used any of our builds. Put on one zero, their energies agreed within 0.13 meV per atom in nine of ten, but about one magnetic run in fifty ended in another state."}, "notes": ["A learned potential took the relaxation's first steps, and DFT finished it. No distortion of lower symmetry was looked for, except any that an order of spins or orbitals brings, so the crystal may be unstable against one.", "The hull is built from a list of measured and predicted phases of these elements, in the same method. Most of those were relaxed by a learned potential and then loosely by DFT, which in a few left the potential's cell as it was.", "The energies of the metals with a U, and of O₂, F₂ and Cl₂, each have a shift that is fitted to measured formation enthalpies.", "A label such as O1 counts that element's sites, in the structure's order.", "The formation energy is relative to hcp Mg, Fe's fitted energy, fcc Rh and O₂'s fitted energy.", "Our list of phases has no other structure of this formula, so none was compared.", "In our tests on oxides, the gap in r²SCAN with a U missed measured ones by 0.5 eV on average, and was about as often too wide as too narrow.", "r²SCAN+U can choose the wrong magnetic order, or give one to a crystal that really has none."], "structure": {"cell": {"a": 5.952, "c": 8.44}, "sites": [["Mg", "4a", 0, 0.2451, 0], ["Fe", "4c", 0.2516, 0.2516, 0.375], ["Rh", "4b", 0.5, 0.2453, 0], ["O", "8d", 0.0089, 0.2531, 0.7544], ["O", "8d", 0.2523, 0.4859, 0.9916]], "relaxed_in": "r²SCAN+U (U = 2.5 eV on Fe)", "before_relaxation": {"source": "a calculated one from the Open Quantum Materials Database", "space_group": "P4_122", "cell": {"a": 5.956, "c": 8.412}, "sites": [["Mg", "4a", 0, 0.2452, 0], ["Fe", "4c", 0.2503, 0.2503, 0.375], ["Rh", "4b", 0.5, 0.245, 0], ["O", "8d", 0.0093, 0.2511, 0.7547], ["O", "8d", 0.2507, 0.4856, 0.9934]]}}, "values": {"formation_energy_eV_per_atom": -1.858, "energy_above_hull_meV_per_atom": 0, "band_gap_eV": 1.34, "gap_is_direct": true, "least_direct_gap_eV": 1.34, "density_g_per_cm3": 5.49, "volume_Å3_per_atom": 10.68, "magnetic_order": "antiferromagnetic", "kind_of_order_is_decided_in_this_method": true, "net_moment_μB_per_formula_unit": 0.0, "dimensions_of_bonding": 3, "is_polar": false, "nearest_neighbours_Å": {"Fe–O": 1.9, "Rh–O": 2.03, "Mg–O": 2.06}, "neighbours": {"Mg": "6 O (2 at 2.06, 2 at 2.07 and 2 at 2.08 Å) [MgO₆ octahedron, angles 86 to 94°]", "Fe": "4 O (2 at 1.90 and 2 at 1.93 Å) [FeO₄ tetrahedron]", "Rh": "6 O (2 at 2.03, 2 at 2.04 and 2 at 2.06 Å) [RhO₆ octahedron, angles 86 to 94°]", "O1": "1 Fe at 1.90 Å, 1 Rh at 2.03 Å and 2 Mg at 2.06 and 2.07 Å", "O2": "1 Fe at 1.93 Å, 2 Rh at 2.04 and 2.06 Å and 1 Mg at 2.08 Å"}, "shortest_distances_of_other_pairs_Å": {"Mg–Mg": 2.95, "Mg–Rh": 2.98, "Rh–Rh": 3.01, "Fe–Rh": 3.47, "Mg–Fe": 3.48, "Fe–Fe": 3.63}, "lowest_mixture_of_other_formulas": [{"formula": "MgFe2O4", "space_group": "P4_122", "share_of_atoms": 0.5, "formation_energy_eV_per_atom": -2.111, "structure_is_from": "the Materials Project"}, {"formula": "MgRh2O4", "space_group": "Fd-3m", "share_of_atoms": 0.5, "formation_energy_eV_per_atom": -1.581, "structure_is_from": "the Materials Project"}], "energy_above_that_mixture_meV_per_atom": -12}, "measured": ["Measured on MgRhFeO4 (spinel, Fd-3m): saturation moment per atom 0.109 μB (polycrystal)."], "notes_on_the_results": {"notes": ["Through its 6 O, Mg shares edges with 2 Mg and 4 Rh, and corners with 6 Fe. Through its 4 O, Fe shares corners with 6 Mg and 6 Rh. Through its 6 O, Rh shares edges with 4 Mg and 2 Rh, and corners with 6 Fe.", "Occupations of the d shells' natural orbitals, out of 1 for each spin, with U = 2.5 eV on Fe: Fe, majority 1.00 × 2, 0.99 × 3 and minority 0.22 × 3, 0.12, 0.11.", "The band gap is direct, at M."]}, "run_times": {"relaxation_and_ground_state": ["The learned potential PET-OMat, first guess at the structure, which DFT may not use (28 atoms): 11 s on 4 vCPUs (AMD EPYC).", "r²SCAN+U single point, 6 runs (28 atoms): from 19 s (36 k-points, light settings) to 32 s (36 k-points, spin-polarised, light settings) on 4 vCPUs (AMD EPYC), summing to 2.6 min.", "r²SCAN+U single point, 11 runs (spin-polarised): from 12 s (56 atoms, 16 k-points, light settings) to 30 s (28 atoms, 150 k-points) on 16 vCPUs (AMD EPYC), summing to 3.5 min.", "r²SCAN+U relaxation (28 atoms, 36 k-points, spin-polarised, 5 steps): 22 s on 16 vCPUs (AMD EPYC).", "r²SCAN+U single point with band energies, 2 runs (28 atoms, 150 k-points, spin-polarised): 45 s (bands at 33 k-points) and 62 s (bands at 95 k-points) on 16 vCPUs (AMD EPYC).", "Together these used 1.7 vCPU-hours."]}}